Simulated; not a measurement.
{"formula": "Ba2LaAg5S6", "space_group": "C2/m", "property": "phonon spectrum", "method": {"name": "harmonic phonons by finite displacements in r²SCAN", "program": "The DFT code for the forces and phonopy 4.13 for the interpolation, with our own scripts for the force constants and sums", "known_error": "In our tests of r²SCAN on insulators without moments, the highest optical frequency at Γ, without any longitudinal shift, was typically 1.3% from the measured one (91 crystals) and the entropy at 298 K 1.2% (62), with nine in ten within about 6 and 4%, but one soft polar mode was 30% too low."}, "notes": ["The force constants are from frozen waves at 6 distinct wavevectors, on a superlattice that is at least 8 Å across.", "The LO–TO splitting is from Born charges and ε∞ found by perturbation theory with r²SCAN.", "The optical frequencies at Γ are without the shift of the longitudinal modes.", "On a superlattice under 10 Å across the displacements may be off by 5% or more, since it has few of the long waves on which they rest.", "The sums over the modes are given whether or not the crystal survives to each temperature, and leave out anharmonicity and thermal expansion.", "An instability between the calculated wavevectors could be missed, as could a weak one to a uniform strain.", "The Debye temperature is that of a Debye spectrum with the same mean frequency, and can lie far from the usual one, which rests on the sound waves.", "The dispersion's lines are in the reciprocal axes of the conventional cell, and run from Γ up to the wave that doubles the primitive cell. A point with * is interpolated, which is least sure for the lowest branches, and can make a real mode imaginary. At ζ = 0 the longitudinal modes have their shift for that direction. On a superlattice under 10 Å across, a low mode with * can be off by half or more, as one was in our test of HfVGe.", "Wavevectors q are in the reciprocal axes of the conventional cell.", "The remaining notes are on the crystal's structure and ground state.", "r²SCAN puts Cu's and Ag's filled d levels too high, so such a compound's gap is typically 0.6 to 1.1 eV too narrow, and can close."], "structure": {"cell": {"a": 14.033, "b": 4.266, "c": 11.261, "beta": 94.75}, "sites": [["Ag", "2a", 0, 0, 0], ["Ag", "4i", 0.0195, 0, 0.2533], ["Ag", "4i", 0.3563, 0, 0.0358], ["Ba", "4i", 0.251, 0, 0.709], ["La", "2d", 0, 0.5, 0.5], ["S", "4i", 0.1322, 0, 0.4477], ["S", "4i", 0.1581, 0, 0.0996], ["S", "4i", 0.414, 0, 0.2574]], "relaxed_in": "r²SCAN", "starting_structure": "a measured one from the Crystallography Open Database"}, "values": {"has_imaginary_modes": false, "highest_frequency_cm-1": 326, "optical_frequencies_at_gamma_cm-1": [33, 40, 42, 48, 54, 58, 66, 68, 72, 73, 76, 76, 83, 84, 85, 91, 97, 97, 110, 115, 117, 157, 168, 173, 174, 180, 189, 189, 192, 204, 207, 211, 222, 232, 239, 247, 280, 282, 317], "highest_longitudinal_frequency_at_gamma_cm-1": 326, "frequencies_at_zone_boundary_cm-1": {"q = (0, 0, 1/2)": [21, 24, 24, 29, 46, 52, 52, 52, 58, 60, 68, 68, 69, 72, 77, 80, 81, 84, 89, 94, 102, 111, 116, 119, 167, 172, 178, 181, 183, 185, 189, 192, 206, 208, 211, 218, 242, 246, 276, 279, 282, 319], "q = (1/2, 1/2, 0)": [26, 44, 48, 57, 59, 60, 62, 63, 67, 69, 73, 73, 76, 77, 80, 80, 86, 87, 90, 101, 112, 116, 120, 138, 171, 175, 177, 186, 198, 200, 205, 214, 223, 223, 234, 236, 239, 250, 255, 272, 278, 312], "q = (1/2, 1/2, 1/2)": [26, 41, 50, 55, 60, 60, 62, 63, 66, 69, 72, 74, 77, 78, 80, 80, 84, 90, 90, 102, 112, 115, 120, 138, 170, 175, 176, 187, 198, 199, 206, 213, 225, 227, 231, 237, 241, 250, 252, 268, 281, 312], "q = (1, 0, 0)": [28, 37, 40, 45, 46, 49, 52, 56, 60, 62, 65, 67, 72, 73, 74, 75, 81, 88, 91, 91, 95, 109, 119, 123, 156, 170, 173, 180, 180, 180, 182, 187, 205, 212, 216, 231, 235, 252, 254, 276, 296, 318], "q = (1, 0, 1/2)": [28, 39, 44, 48, 48, 50, 50, 52, 58, 59, 68, 68, 70, 75, 76, 80, 81, 82, 86, 88, 101, 106, 118, 123, 152, 170, 174, 176, 179, 183, 187, 196, 206, 212, 218, 227, 235, 238, 254, 282, 298, 317]}, "dispersion_cm-1": {"(ζ, 0, 0)": {"ζ = 0": [0, 0, 0, 33, 40, 42, 48, 54, 58, 66, 68, 72, 74, 76, 76, 83, 84, 85, 91, 97, 99, 112, 116, 126, 161, 168, 173, 174, 180, 189, 191, 196, 207, 211, 220, 222, 239, 241, 259, 280, 282, 325], "ζ = 1/2*": [24, 24, 33, 37, 46, 47, 51, 53, 55, 62, 68, 70, 73, 74, 76, 78, 82, 84, 87, 94, 103, 116, 118, 120, 159, 170, 171, 177, 180, 184, 189, 189, 206, 212, 219, 226, 237, 249, 255, 279, 289, 322], "ζ = 1": [28, 37, 40, 45, 46, 49, 52, 56, 60, 62, 65, 67, 72, 73, 74, 75, 81, 88, 91, 91, 95, 109, 119, 123, 156, 170, 173, 180, 180, 180, 182, 187, 205, 212, 216, 231, 235, 252, 254, 276, 296, 318]}, "(0, ζ, 0)": {"ζ = 0": [0, 0, 0, 33, 40, 42, 48, 54, 58, 66, 68, 72, 73, 76, 76, 83, 84, 85, 91, 97, 97, 110, 115, 117, 157, 172, 174, 180, 189, 189, 191, 204, 207, 209, 222, 232, 239, 247, 252, 280, 282, 317], "ζ = 1/2*": [26, 43, 48, 57, 59, 60, 63, 63, 67, 70, 71, 73, 75, 78, 79, 82, 84, 89, 90, 103, 109, 115, 123, 137, 171, 175, 178, 186, 196, 204, 204, 214, 217, 227, 231, 238, 242, 250, 255, 266, 282, 312], "ζ = 1": [28, 37, 40, 45, 46, 49, 52, 56, 60, 62, 65, 67, 72, 73, 74, 75, 81, 88, 91, 91, 95, 109, 119, 123, 156, 170, 173, 180, 180, 180, 182, 187, 205, 212, 216, 231, 235, 252, 254, 276, 296, 318]}, "(0, 0, ζ)": {"ζ = 0": [0, 0, 0, 33, 40, 42, 48, 54, 58, 66, 68, 72, 73, 76, 76, 83, 84, 85, 91, 97, 99, 110, 115, 118, 168, 173, 174, 180, 184, 189, 191, 191, 204, 207, 211, 222, 239, 244, 278, 280, 282, 318], "ζ = 1/4*": [12, 14, 30, 31, 36, 44, 50, 53, 56, 66, 68, 70, 73, 73, 78, 82, 84, 84, 87, 94, 100, 111, 116, 118, 168, 173, 176, 180, 184, 188, 189, 193, 205, 207, 211, 220, 241, 245, 277, 280, 282, 319], "ζ = 1/2": [21, 24, 24, 29, 46, 52, 52, 52, 58, 60, 68, 68, 69, 72, 77, 80, 81, 84, 89, 94, 102, 111, 116, 119, 167, 172, 178, 181, 183, 185, 189, 192, 206, 208, 211, 218, 242, 246, 276, 279, 282, 319]}}, "density_of_states": {"bin_width_cm-1": 20, "percent_of_modes": [0, 5, 13, 18, 12, 8, 2, 1, 7, 8, 9, 7, 5, 3, 2, 2, 0]}, "mean_frequency_cm-1": 137, "mean_frequency_by_element_cm-1": {"Ag": 78, "Ba": 84, "La": 111, "S": 209}, "debye_temperature_of_the_mean_frequency_K": 263, "widest_gap_cm-1": 15, "branch_groups": [{"branches": 24, "range_cm-1": [0, 138], "kinetic_energy_percent": {"Ag": 58, "Ba": 24, "La": 11}}, {"branches": 17, "range_cm-1": [152, 297], "kinetic_energy_percent": {"S": 92}}, {"branches": 1, "range_cm-1": [312, 326], "kinetic_energy_percent": {"S": 75, "Ag": 25}}], "zero_point_energy_meV_per_atom": 25.5, "vibrational_free_energy_meV_per_atom": {"50 K": 24, "100 K": 18, "200 K": -8, "298 K": -45, "600 K": -201, "1000 K": -468}, "vibrational_entropy_J_per_K_mol_atoms": {"50 K": 7.1, "100 K": 17.1, "200 K": 31.3, "298 K": 40.6, "600 K": 57.6, "1000 K": 70.2}, "isochoric_heat_capacity_J_per_K_mol_atoms": {"50 K": 10.8, "100 K": 17.8, "200 K": 22.5, "298 K": 23.8, "600 K": 24.6, "1000 K": 24.8}, "isochoric_specific_heat_at_298_K_J_per_g_K": 0.291, "mean_on_site_force_constant_N_per_m": {"Ag": 54, "Ba": 63, "La": 120, "S": 88}, "rms_displacement_along_one_axis_at_298_K_Å": {"Ag": 0.147, "Ba": 0.105, "La": 0.09, "S": 0.105}, "rms_displacement_along_one_axis_at_0_K_Å": {"Ag": 0.05, "Ba": 0.041, "La": 0.036, "S": 0.054}, "rms_displacement_by_axis_at_298_K_Å": {"Ag": {"a": 0.161, "b": 0.155, "c": 0.123}, "Ba": {"a": 0.106, "b": 0.096, "c": 0.112}, "La": {"a": 0.094, "b": 0.083, "c": 0.091}, "S": {"a": 0.106, "b": 0.105, "c": 0.105}}}, "ground_state": {"method": "r²SCAN", "program": "dft", "energy_above_hull_meV_per_atom": 0, "magnetic_order": "none"}, "notes_on_the_results": {"notes": ["The zone's boundary is listed only where a wave doubles the cell. The softest mode there has 40% of its kinetic energy on Ag, 25% on Ba, 17% on La and 18% on S, and moves the atoms mostly along b."]}, "run_times": {"this_property": ["r²SCAN single point (14 atoms, 96 k-points): 34 s on 4 vCPUs (AMD EPYC).", "r²SCAN single point, 121 runs: from 15 s (14 atoms, 96 k-points) to 52 s (28 atoms, 48 k-points) on 16 vCPUs (AMD EPYC), summing to 73 min.", "r²SCAN DFPT permittivity and Born charges with their ground state (14 atoms, 60 k-points, further k-points of its own for the field's response): 61 s on 16 vCPUs (AMD EPYC).", "phonopy, phonon spectrum and thermal properties from given force constants (14 atoms): 4 s on 4 vCPUs (AMD EPYC).", "phonopy, phonon density of states from given force constants (14 atoms): 2 s on 4 vCPUs (AMD EPYC).", "phonopy, phonon dispersion from given force constants (14 atoms): 1 s on 4 vCPUs (AMD EPYC).", "Together these used 20 vCPU-hours."]}}